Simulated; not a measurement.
{"series": "The residual resistivity of amorphous Ru–Ta–N with about 10 at.% N", "what_changes": "the share of Ta, in place of Ru", "about": "These values are gathered from the members' own records, and the series may have further members that aren't given here. A pair of members is compared in the methods that have both. The methods disagree on it if two put it in opposite orders, each by more than any stated margin, and it's otherwise too close to tell if one is within that margin. Signs are counted likewise. A percentage is null where the mean size is within the margin. Agreement between methods doesn't show that they're right.", "quantities": [{"quantity": "the residual resistivity, in µΩ·cm", "methods_and_checks": ["The Kubo–Greenwood formula on plane-wave DFT in VASP, with our own extrapolation from an added scattering rate η to none, in three glasses of about 140 atoms that a learned potential quenched, with their atoms at rest after relaxations by a learned potential and then PBEsol. The cells' scatter leaves a value unsure by several per cent or more, in all the methods alike, so close members' order is unsure. We haven't tested the size of the glass's cell, or the speed of its quench. This method missed its lab check on glasses. r²SCAN (or PBEsol, for one with moments) was off by a factor of 1.5 on average, where our limit for passing is 1.35, against the measured resistivities of 14 amorphous alloys of transition metals with Si, Al or N. It was too low for 12 of them, and sevenfold too low for the richest in Si. It also put two of Ti with Si in the wrong order, among three pairs that differ only in composition. All were of two elements, only one had N, and none had Cu, Ru, Rh, Ir, B, C, O or two transition metals."], "members": [{"member": "17.9 at.% Ta", "r²SCAN": 126.0, "PBEsol": 121.0, "LDA": 119.0}, {"member": "35.7 at.% Ta", "r²SCAN": 161.0, "PBEsol": 151.0, "LDA": 148.0}, {"member": "54.3 at.% Ta", "r²SCAN": 169.0, "PBEsol": 157.0, "LDA": 153.0}], "agreement": {"margin": 10.0, "all methods": {"on_each_member's_sign": {"agree": 3, "disagree": 0}, "on_each_pair's_order": {"agree": 2, "disagree": 0, "too_close_to_tell": 1}}, "PBEsol against r²SCAN": {"on_each_member's_sign": {"agree": 3, "disagree": 0}, "on_each_pair's_order": {"agree": 2, "disagree": 0, "too_close_to_tell": 1}, "mean_difference": -9.0, "mean_absolute_difference_as_percent_of_the_mean_size": 5.9, "mean_absolute_difference_in_changes_between_members_as_percent_of_their_mean_size": 16.3}, "LDA against r²SCAN": {"on_each_member's_sign": {"agree": 3, "disagree": 0}, "on_each_pair's_order": {"agree": 2, "disagree": 0, "too_close_to_tell": 1}, "mean_difference": -12.0, "mean_absolute_difference_as_percent_of_the_mean_size": 7.9, "mean_absolute_difference_in_changes_between_members_as_percent_of_their_mean_size": 20.9}}}]}